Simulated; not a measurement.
{"material": "amorphous Si₉₀H₁₀ at 2.382 g/cm³", "family": "covalent amorphous films", "design": {"base": "Si", "second": "H", "second_percent": 10, "third": null, "third_percent": 0, "fourth": null, "fourth_percent": 0, "packing": 104}, "nominal_atomic_percent": {"H": 10.0, "Si": 90.0}, "method": "One cell of this glass, which learned potentials quenched from the melt and DFT then relaxed. One cell's values scatter about the glass's. Springs hindered gas molecules from forming while it was hot, and where there is Si they also hinder any O from bonding to C or H. The density is an input. So fast a quench leaves far more dangling bonds than a real film has, and the composition may really crystallise or unmix. VASP then calculated the cells in r²SCAN+rVV10 at one k-point, without spin. A cell counts as relaxed if no force is over 0.15 eV/Å. A learned potential proposes how the ions follow a strain or a field, and directions in which it slides are pinned. That can leave one cell's modulus a fifth too high. The moduli are Voigt's averages, an upper bound. Neighbours are counted within 0.4 Å of the sum of their covalent radii but not across four-membered rings, and their means are over the atoms other than hydrogen. The mean bond length averages each kind of bond's median, and leaves out bonds to hydrogen. The formation energy is from the elements' crystals and molecules, whose runs had their own cutoff and k-meshes, with no correction. The electrons' responses are plain r²SCAN's. The spectrum is of independent electrons on a finer mesh, with the empty bands raised by HSE06's shift. The index is at 633 nm, from ε∞ in a finite field, with that spectrum's dispersion. A defect's absorption can pull a cell's index below √ε∞.", "check_against_measurements": {"summary": "Against measurements on deposited films, at their measured densities, this method's mean error, and its root-mean-square error in a change, were: Young's modulus 15% high and 31% (9 cases, and 4 with no value); index 31% high and 76% (10 cases, and 7 with no value); dielectric constant κ 4% low and 23% (13 cases, and 1 with no value). Over amorphous materials of all sorts, they were 1% high and 2% for 50 bond lengths, and 1% high and 13% for 53 coordination numbers. The index did no better than predicting no change. No formation energy or thermal conductivity was compared.", "properties": {"Young's modulus": {"bar": "missed, with an error in a change of 31%, against a bar of 22% and 143% for predicting no change", "least_change_taken_as_resolved": "37%"}, "dielectric constant κ": {"bar": "missed, with an error in a change of 23%, against a bar of 15% and 40% for predicting no change", "least_change_taken_as_resolved": "27%"}, "mean bond length": {"bar": "missed, with an error in a change of 2.7% among films, against a bar of 2% and 22% for predicting no change", "least_change_taken_as_resolved": "4%"}, "mean coordination number": {"bar": "missed, with an error in a change of 13% (15% among films), against a bar of 10% and 69% for predicting no change", "least_change_taken_as_resolved": "17%"}}, "failed": {"refractive index": "an error in a change of 76%, against a bar of 3.5% and 18% for predicting no change"}}, "atoms_in_the_cell": {"H": 10, "Si": 95}, "density_g_per_cm3": 2.382, "mean_coordination": 4.0, "mean_bond_length_angstrom": 2.341, "formation_energy_ev_per_atom": 0.275, "pressure_gpa": 2.707, "failures": ["It gave no elastic constants. They came out unstable, which this method's noise can cause."], "structure_from_the_learned_potential": {"cubic_cell_side_angstrom": 12.313, "positions_angstrom": {"H": [[11.731, 4.499, 3.947], [2.485, 7.594, 10.922], [2.489, 11.267, 2.727], [4.819, 4.946, 10.737], [10.474, 11.94, 6.503], [6.422, 2.955, 2.334], [0.114, 6.515, 11.648], [2.901, 5.149, 10.722], [1.891, 4.378, 8.703], [7.935, 6.853, 6.962]], "Si": [[9.946, 6.493, 2.807], [3.124, 2.002, 3.129], [1.286, 11.745, 5.308], [5.995, 3.834, 4.728], [2.22, 6.878, 1.675], [9.49, 0.772, 12.245], [9.387, 9.408, 7.869], [5.743, 1.55, 5.254], [7.709, 4.907, 7.965], [5.529, 9.387, 10.724], [4.78, 10.046, 7.439], [3.959, 4.136, 3.495], [7.28, 8.969, 2.598], [2.41, 5.078, 5.046], [3.552, 11.195, 5.61], [1.12, 10.043, 0.436], [10.546, 12.097, 10.358], [7.613, 10.477, 4.359], [2.218, 5.604, 9.482], [3.381, 10.312, 10.565], [4.006, 0.927, 1.227], [0.179, 1.536, 5.135], [0.483, 1.239, 0.362], [2.459, 9.412, 8.577], [3.444, 10.378, 3.453], [5.084, 11.885, 8.895], [5.44, 8.064, 8.869], [11.765, 7.532, 5.913], [5.268, 10.017, 2.065], [3.735, 2.2, 11.612], [8.609, 3.178, 9.354], [9.947, 8.478, 11.592], [3.154, 0.402, 10.165], [2.615, 8.332, 12.215], [9.175, 4.615, 6.11], [8.776, 11.429, 8.943], [3.463, 1.195, 5.292], [9.844, 8.024, 4.597], [4.046, 6.216, 6.31], [6.238, 9.27, 5.762], [1.506, 0.706, 8.597], [8.854, 2.911, 0.513], [0.029, 9.253, 2.371], [10.936, 1.545, 3.356], [8.728, 1.577, 4.017], [5.686, 6.347, 0.991], [2.183, 3.743, 0.098], [6.892, 0.227, 3.729], [2.56, 2.315, 7.233], [5.632, 4.637, 6.881], [0.311, 6.639, 10.175], [8.538, 9.691, 0.731], [7.875, 3.198, 2.612], [2.956, 8.147, 3.556], [8.194, 8.165, 6.287], [7.417, 3.681, 11.233], [12.248, 10.036, 4.596], [10.924, 1.034, 6.747], [6.856, 11.208, 10.254], [11.66, 9.312, 7.459], [5.212, 3.538, 10.48], [7.432, 5.942, 11.758], [9.383, 7.655, 9.454], [10.672, 4.374, 0.683], [3.691, 5.119, 1.356], [4.974, 7.581, 4.656], [9.049, 2.263, 6.196], [1.202, 7.004, 4.515], [6.61, 6.776, 3.139], [5.993, 12.16, 1.609], [11.637, 1.351, 8.936], [3.364, 7.234, 8.279], [7.623, 11.756, 0.044], [11.607, 3.678, 2.711], [2.289, 12.044, 0.062], [0.907, 3.63, 6.126], [10.928, 3.468, 9.668], [8.118, 1.271, 8.101], [0.007, 6.915, 2.52], [11.396, 5.279, 6.721], [9.558, 6.48, 0.49], [1.276, 2.711, 1.99], [9.941, 10.352, 4.319], [0.345, 8.829, 9.478], [10.357, 10.36, 2.04], [7.274, 6.704, 9.478], [8.165, 5.116, 3.911], [4.88, 8.469, 0.405], [1.068, 10.978, 7.471], [10.91, 5.749, 8.967], [11.065, 0.189, 1.503], [4.625, 3.076, 8.228], [11.68, 10.091, 11.153], [12.243, 3.343, 11.622], [5.901, 1.275, 7.558]]}}, "structure_relaxed_by_dft": {"cubic_cell_side_angstrom": 12.313, "positions_angstrom": {"H": [[11.713, 4.415, 4.004], [2.437, 7.566, 10.947], [2.481, 11.276, 2.765], [4.843, 4.977, 10.716], [10.46, 11.948, 6.537], [6.412, 2.931, 2.337], [0.059, 6.392, 11.678], [2.941, 5.148, 10.699], [1.886, 4.4, 8.674], [7.924, 6.844, 6.912]], "Si": [[10.0, 6.435, 2.841], [3.135, 1.98, 3.167], [1.297, 11.628, 5.317], [5.995, 3.921, 4.74], [2.241, 6.865, 1.676], [9.499, 0.766, 12.219], [9.352, 9.397, 7.886], [5.797, 1.645, 5.239], [7.696, 4.902, 7.951], [5.515, 9.458, 10.733], [4.86, 10.103, 7.424], [3.969, 4.134, 3.479], [7.257, 8.981, 2.563], [2.437, 5.073, 5.043], [3.572, 11.157, 5.598], [1.128, 10.044, 0.448], [10.559, 12.101, 10.331], [7.578, 10.495, 4.323], [2.211, 5.613, 9.486], [3.341, 10.33, 10.633], [4.039, 0.968, 1.237], [0.238, 1.462, 5.114], [0.507, 1.208, 0.359], [2.368, 9.437, 8.658], [3.45, 10.35, 3.438], [5.124, 11.98, 8.862], [5.392, 8.096, 8.902], [11.796, 7.672, 5.888], [5.258, 10.058, 2.036], [3.734, 2.202, 11.607], [8.587, 3.188, 9.375], [9.926, 8.474, 11.581], [3.188, 0.423, 10.114], [2.616, 8.328, 12.219], [9.171, 4.618, 6.094], [8.765, 11.421, 8.944], [3.545, 1.165, 5.32], [9.84, 8.052, 4.568], [4.03, 6.267, 6.327], [6.269, 9.286, 5.751], [1.496, 0.695, 8.579], [8.848, 2.888, 0.517], [0.009, 9.25, 2.367], [10.974, 1.456, 3.349], [8.764, 1.559, 4.013], [5.699, 6.362, 1.0], [2.17, 3.722, 0.118], [6.897, 0.263, 3.732], [2.568, 2.284, 7.214], [5.599, 4.68, 6.9], [0.283, 6.588, 10.215], [8.48, 9.673, 0.675], [7.877, 3.163, 2.605], [2.976, 8.124, 3.552], [8.217, 8.163, 6.265], [7.397, 3.676, 11.252], [12.18, 9.999, 4.583], [10.964, 1.038, 6.72], [6.846, 11.255, 10.251], [11.628, 9.304, 7.571], [5.2, 3.546, 10.47], [7.433, 5.953, 11.761], [9.346, 7.624, 9.442], [10.655, 4.36, 0.72], [3.71, 5.105, 1.342], [4.999, 7.597, 4.658], [9.089, 2.265, 6.199], [1.226, 7.0, 4.527], [6.645, 6.792, 3.152], [6.018, 12.203, 1.611], [11.643, 1.389, 8.914], [3.318, 7.29, 8.285], [7.625, 11.774, 0.038], [11.592, 3.622, 2.744], [2.352, 12.027, 0.094], [0.928, 3.604, 6.094], [10.919, 3.493, 9.674], [8.158, 1.285, 8.106], [0.032, 6.915, 2.52], [11.42, 5.33, 6.64], [9.561, 6.493, 0.524], [1.278, 2.678, 2.011], [9.891, 10.372, 4.257], [0.32, 8.783, 9.564], [10.315, 10.311, 1.978], [7.227, 6.693, 9.472], [8.115, 5.059, 3.93], [4.888, 8.49, 0.393], [1.014, 10.946, 7.502], [10.922, 5.748, 8.9], [11.072, 0.135, 1.465], [4.602, 3.097, 8.219], [11.656, 10.097, 11.183], [12.229, 3.332, 11.649], [5.947, 1.358, 7.535]]}}, "run_times": ["melt and quenches on learned NEPs in LAMMPS, and an anneal on PET-MAD-S 1.6, 6 runs (105 to 111 atoms): 2,851 to 6,356 s each on 4 vCPUs (AMD EPYC, Intel Xeon).", "r²SCAN+rVV10 relaxation in VASP, 6 runs (105 to 111 atoms): 160 to 742 s each on 16 vCPUs (AMD EPYC, Intel Xeon).", "r²SCAN response to a field in VASP, with no result, 2 runs: 38 to 51 s each on 16 vCPUs (AMD EPYC, Intel Xeon).", "r²SCAN+rVV10 elastic constants in VASP, 5 runs (105 to 111 atoms): 367 to 720 s each on 16 vCPUs (AMD EPYC, Intel Xeon).", "HSE06 levels in VASP, 4 runs (105 to 111 atoms): 67 to 82 s each on 16 vCPUs (AMD EPYC).", "r²SCAN optical spectrum in VASP, 4 runs (105 to 111 atoms): 173 to 350 s each on 16 vCPUs (AMD EPYC, Intel Xeon).", "r²SCAN response to a field in VASP, 2 runs (105 to 106 atoms): 570 to 1,143 s each on 16 vCPUs (AMD EPYC, Intel Xeon).", "r²SCAN+rVV10 force constants in VASP, 2 runs (105 to 106 atoms): 324 to 361 s each on 16 vCPUs (AMD EPYC).", "r²SCAN+rVV10 elastic constants in VASP, with no result: 622 s on 16 vCPUs (Intel Xeon)."]}